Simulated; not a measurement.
{"formula": "Ti3NbZn2", "space_group": "Cmmm", "property": "Bader charges", "method": {"name": "r²SCAN, with Bader's analysis of the density", "program": "our DFT code", "known_error": "In our tests on over 100 crystals, our DFT code's and VASP's mean charges of an element differed by 0.01 e in the median, and by about 0.3 e at most, in perchlorates, where our DFT code's match a calculation with all the electrons."}, "notes": ["A Bader charge is not an oxidation state: in a salt it's usually smaller, and in an alloy it also counts how the atoms share the space.", "Our own script averages the atoms' charges, and gives any maximum of the density on a bond between two like atoms of a non-metal or metalloid to those atoms.", "Electrons between the atoms, as in an electride, count as an atom's unless the density has a maximum there."], "caution": "The crystal's structure or ground state is in some doubt; see the notes after the results.", "values": {"mean_charges_e": {"Ti": 1.0, "Nb": -0.85, "Zn": -1.08}, "mean_basin_volumes_Å3": {"Ti": 12.1, "Nb": 21.6, "Zn": 19.1}}, "structure": {"cell": {"a": 4.502, "b": 13.545, "c": 6.311}, "sites": [["Ti", "4k", 0, 0, 0.2509], ["Ti", "8n", 0, 0.3328, 0.2476], ["Nb", "4i", 0, 0.1618, 0], ["Zn", "2b", 0.5, 0, 0], ["Zn", "2c", 0.5, 0, 0.5], ["Zn", "4j", 0, 0.1672, 0.5]], "relaxed_in": "r²SCAN", "starting_structure": "a calculated one from the Alexandria database"}, "ground_state": {"method": "r²SCAN", "program": "our DFT code", "energy_above_hull_meV_per_atom": 47, "magnetic_order": "ferrimagnetic", "kind_of_order_is_decided_in_this_method": false}, "repeats": [{"of": "Bader's analysis", "report": ["The program critic2 divided VASP's r²SCAN density of our DFT code's structure among the atoms by Bader's method.", "Bader charges, in e, as each element's mean: Ti +0.97, Nb −0.79 and Zn −1.06."]}], "notes_on_the_results": {"notes": ["The remaining notes are on the crystal's structure and ground state.", "The magnetic order is undecided, since the lowest states are too close to rank with confidence. DFT often gives a metal weak moments that the real one lacks, so this one's may not be real."]}, "run_times": {"this_property": ["Our DFT code, r²SCAN single point with Bader charges (12 atoms, 480 k-points, spin-polarised): 58 s on 16 vCPUs (AMD EPYC)."]}}